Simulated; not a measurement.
{"formula": "YbPdPb", "space_group": "P-62m", "property": "Bader charges", "method": {"name": "r²SCAN, with Bader's analysis of the density", "program": "our DFT code", "known_error": "In our tests on over 100 crystals, our DFT code's and VASP's mean charges of an element differed by 0.01 e in the median, and by about 0.3 e at most, in perchlorates, where our DFT code's match a calculation with all the electrons."}, "notes": ["Sites are numbered by element in the order of the structure's list, and are given only where an element's atoms differ by 0.05 e or more.", "A Bader charge is not an oxidation state: in a salt it's usually smaller, and in an alloy it also counts how the atoms share the space.", "Our own script averages the atoms' charges, and gives any maximum of the density on a bond between two like atoms of a non-metal or metalloid to those atoms.", "Electrons between the atoms, as in an electride, count as an atom's unless the density has a maximum there.", "The values leave out spin–orbit coupling.", "The remaining notes are on the crystal's structure and ground state.", "r²SCAN binds trivalent Yb too weakly, by about 0.6 eV for each Yb atom beyond its usual error, and divalent YbCl₂ by 0.4, in our tests against measurement. It also puts Yb's filled 4f levels too high, which narrows the gap of a compound of divalent Yb or closes it."], "caution": "The crystal's structure or ground state is in some doubt; see the notes after the results.", "values": {"mean_charges_e": {"Yb": 1.39, "Pd": -1.01, "Pb": -0.38}, "charges_of_unlike_sites_e": {"Pd1": -0.76, "Pd2": -1.14}, "mean_basin_volumes_Å3": {"Yb": 16.7, "Pd": 23.9, "Pb": 27.4}}, "structure": {"cell": {"a": 7.887, "c": 3.788}, "sites": [["Yb", "3f", 0.3979, 0, 0], ["Pd", "1a", 0, 0, 0], ["Pd", "2d", "1/3", "2/3", 0.5], ["Pb", "3g", 0.7282, 0, 0.5]], "relaxed_in": "r²SCAN", "starting_structure": "a calculated one from the Materials Project"}, "ground_state": {"method": "r²SCAN", "program": "our DFT code", "energy_above_hull_meV_per_atom": 0, "magnetic_order": "none"}, "notes_on_the_results": {"notes": ["The remaining notes are on the crystal's structure and ground state.", "Learned potentials relaxed some other structures of this formula and put them higher, and DFT didn't calculate them, so one may still be lower.", "Spin–orbit coupling takes the ground state's density of states at the Fermi level from 1.00 to 2.64 per eV per atom. So large a change may come from a sharp peak, and is then unreliable."]}, "run_times": {"this_property": ["Our DFT code, r²SCAN single point with Bader charges (9 atoms, 637 k-points): 68 s on 4 vCPUs (AMD EPYC)."]}}